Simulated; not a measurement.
{"formula": "Cr4As3", "space_group": "Cm", "property": "surface energy and work function", "of": {"face": "(1 0 0)", "terminations": ["As, with Cr at 1.09 Å beneath it as cut", "As, with Cr at 0.48 Å and CrAs at 1.57 Å beneath it as cut"]}, "method": {"name": "r²SCAN on a slab", "program": "dft", "known_error": "In our r²SCAN tests on four faces of Fe and Ni, work functions were 0.25 to 1.0 eV too low, and Fe's mean surface energy matched measurement; other magnets' are untested."}, "notes": ["The slab was started in the crystal's magnetic order, and no other was tried at the face.", "The surface stress is rough: in our test on one face of a metal, it went from 0.8 to 1.9 N/m with the mesh and the thickness.", "The moments are sizes, for each element's outermost atoms, however deep those lie. Each is within a sphere whose radius is about 0.4 of its atom's shortest bond, so a change in that bond at the face changes the value by that alone.", "The cut isn't flat, but goes round some atoms.", "The cut breaks 22.6 Cr–As (2.53 to 2.64 Å) and 11.3 Cr–Cr (2.78 to 3.11 Å) bonds per nm², for the two new faces together.", "The slab's two sides differ, so its energy and stress are their means, and any pair of numbers is in the order of the terminations.", "The slab is bare and stoichiometric. A learned potential (PET-OMat) chose its cut and starting positions, from which r²SCAN relaxed it, with its middle held. A reconstruction may have been missed, and no other thickness was tried.", "The remaining notes are on the crystal's structure and ground state.", "r²SCAN puts the magnetic metals Cr, Fe and Co too low in energy beside many of their compounds, so one that has been made can seem unstable, most of all where that element is among its competing phases.", "r²SCAN can give a metal moments that are too large, or that the real one lacks, and can choose the wrong order.", "r²SCAN's large moments on Cr made several metals' volumes over 5% too large in our tests."], "caution": "The crystal's structure or ground state is in some doubt; see the notes after the results.", "structure": {"cell": {"a": 13.219, "b": 3.666, "c": 9.671, "beta": 103.64}, "sites": [["Cr", "2a", 0, 0, 0], ["Cr", "2a", 0.0008, 0, 0.5097], ["Cr", "2a", 0.223, 0, 0.654], ["Cr", "2a", 0.3509, 0, 0.0442], ["Cr", "2a", 0.4364, 0, 0.7728], ["Cr", "2a", 0.5667, 0, 0.214], ["Cr", "2a", 0.6565, 0, 0.9545], ["Cr", "2a", 0.7757, 0, 0.3352], ["As", "2a", 0.0716, 0, 0.7779], ["As", "2a", 0.1889, 0, 0.1516], ["As", "2a", 0.3605, 0, 0.5064], ["As", "2a", 0.6364, 0, 0.4847], ["As", "2a", 0.8137, 0, 0.8389], ["As", "2a", 0.936, 0, 0.2311]], "relaxed_in": "r²SCAN", "starting_structure": "a measured one from the Crystallography Open Database", "slab": {"atoms": 56, "thickness_A": 12.8, "surface_cell": {"a": 3.67, "b": 19.34, "gamma": 90.0}}}, "values": {"mean_surface_energy_J_per_m2": 1.19, "work_function_eV": [4.86, 4.76], "mean_tensile_surface_stress_averaged_over_directions_N_per_m": 0.6, "outer_atoms_move_out_from_slab_middle_A": [{"As": -0.13}, {"As": 0.0}], "moment_within_spheres_of_topmost_atoms_μB": [{"Cr": 3.04}, {"Cr": 3.25}], "their_moment_within_spheres_in_the_crystal_μB": [{"Cr": 3.01}, {"Cr": 3.3}]}, "ground_state": {"method": "r²SCAN", "program": "dft", "energy_above_hull_meV_per_atom": 40, "magnetic_order": "antiferromagnetic"}, "notes_on_the_results": {"notes": ["Another cut of this face gives 1.2 J/m², as the mean of its two sides.", "The remaining notes are on the crystal's structure and ground state.", "Its volume ends 7% larger than in the measured structure from which it began, which is beyond the usual error.", "An estimate puts this formula's other structure higher. It rests on a stored DFT result in the DFT code's r²SCAN.", "Against the structure on which the magnetic orders were first compared, the lowest one's relaxation strains the crystal by up to 3.5% and shifts atoms by up to 0.11 Å."]}, "run_times": {"this_property": ["The learned potential PET-OMat, first guess at the structure, which DFT may not use (28 atoms): 9 s on 4 vCPUs (AMD EPYC).", "The learned potential PET-OMat, screening and relaxations of candidate slabs, 4 runs: from 7 s (at most 97 atoms) to 3.2 min (at most 96 atoms, 7 faces) on 16 vCPUs, summing to 5.5 min.", "r²SCAN relaxation in a fixed cell, 6 runs (spin-polarised, cell with vacuum): from 2.0 min (56 atoms, 30 k-points, 5 steps) to 5.1 min (56 atoms, 20 k-points, 7 steps) on 16 vCPUs, summing to 20 min.", "r²SCAN single point, 9 runs (spin-polarised): from 2.2 min (56 atoms, 75 k-points, cell with vacuum) to 6.5 min (56 atoms, 48 k-points, cell with vacuum) on 16 vCPUs, summing to 33 min.", "r²SCAN single point (56 atoms, 288 k-points, spin-polarised): 4.0 min on 32 vCPUs (Intel Xeon).", "Together these used 18 vCPU-hours.", "These runs were for 6 cuts of its faces together."]}}